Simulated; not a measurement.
{"formula": "ZrO2", "space_group": "P4_2/nmc", "property": "point defect", "of": {"defect": "interstitial Mg"}, "method": {"name": "r²SCAN supercell at one k-point, searched from several starting structures in PBEsol, corrected for its size, and set against HSE06's band edges, with the energies of the states that are stable or nearly so from a larger supercell of 144 atoms", "program": "VASP 6.6.1, with our DFT code for the band edges and the permittivity, and pydefect 0.10.1 for the correction", "known_error": "This sort of defect wasn't checked systematically, but donors' levels deeper than 0.1 eV were 0.4 eV from measured ones on average, and anion vacancies' 0.6 eV; formation energies were 0.5 eV off for Schottky and Frenkel pairs, nearly all in halides, and a like calculation of neutral oxygen vacancies was 0.8 eV off; those tests had no larger supercell."}, "notes": ["Charges from +2 to 0 were calculated, in a supercell of 60 atoms whose images lie 9.6 Å apart. There, at one mean-value k-point, away from Γ, VASP relaxed six defect structures with PBEsol, and then, with r²SCAN, the best at each charge that the defect held. A relaxation stops, often at its first step in the second functional, once it is predicted to gain under 4 meV more in the first or 8 meV in the second, and that gain is counted. One that runs out of steps may have up to 50 meV left. The size correction (after Kumagai and Oba) uses a static permittivity of 18 to 75 by axis.", "Only its likeliest places were calculated, so a lower one may have been missed. Only the nearest neighbours are listed, so longer bonds may be left out. HSE06 often makes so wide a gap too narrow, by a few tenths of an eV or, in the widest, by over 2 eV, so levels may lie further from one edge or both than is given, and one just inside the true gap may be missed. The edges' error also passes into the formation energies of charged states, and of those with a shallow or localised carrier.", "The remaining notes are on the crystal's structure and ground state.", "The gap in r²SCAN is typically 20 to 30% too narrow, by our tests."], "caution": "Some of these results are doubtful; see the notes after them.", "values": {"host_band_gap_eV": 5.71, "stable_charges": [2, 1, 0], "further_charges_may_be_stable": true, "transition_levels": [{"charges": "+2/+1", "above_valence_band_eV": 5.02, "below_conduction_band_eV": 0.69, "kind": "electron localised at the defect"}, {"charges": "+1/0", "above_valence_band_eV": null, "below_conduction_band_eV": null}], "formation_energy_with_fermi_level_at_valence_band_top_eV": {"+2": -5.6, "+1": -0.58, "0": null}, "formation_energy_with_fermi_level_in_mid_gap_eV": 0.1, "growth_for_these_energies": {"favours_the_defect": "most", "chemical_potentials_from_elements_at_0_K_eV": {"Mg": -0.61}, "in_equilibrium_with": ["solid MgO from the Materials Project", "solid ZrO (structure by analogy)"]}, "unpaired_electrons": {"+2": 0, "+1": 1}, "capture_of_a_carrier": {"charge_before": 1, "captures": "hole", "zero_phonon_line_eV": 5.02, "relaxation_energy_eV": 0.91, "mean_phonon_energy_meV": 68, "huang_rhys_factor": 13.4, "classical_barrier_to_nonradiative_capture_eV": 4.63, "emission_peak_if_radiative_eV": 4.11, "emission_width_at_300_K_eV": 0.63}}, "structure": {"origin_choice": 2, "cell": {"a": 3.601, "c": 5.228}, "sites": [["Zr", "2a", 0.75, 0.25, 0.75], ["O", "4d", 0.25, 0.25, 0.0532]], "relaxed_in": "r²SCAN", "starting_structure": "a calculated one from the Materials Project"}, "ground_state": {"method": "r²SCAN", "program": "our DFT code", "energy_above_hull_meV_per_atom": 27, "magnetic_order": "none"}, "notes_on_the_results": {"notes": ["Aligned by the mean electrostatic potential, HSE06's valence-band top lies 0.73 eV below r²SCAN's, and its conduction-band bottom 0.39 eV above r²SCAN's, whose gap is 4.59 eV with the supercell's settings. Unless it is said below, a deep level stays put while those edges move, so its depth changes by that edge's shift.", "With r²SCAN, VASP also relaxed the states that are stable or nearly so in a larger supercell, of 144 atoms whose images lie 12.7 Å apart, and corrected them likewise. That changed their energies by −0.13 eV at +2 and −0.11 eV at +1 with the electron trapped. The results include those changes, while the structures, the relaxation that follows a capture and any other state's energy are the first cell's. Counting from the valence-band top, the first cell alone gave (+2/+1) at 5.00 eV; (+1/0) not settled. A still larger cell might move the formation energy by up to as much again, either way.", "At the level (+2/+1) the electron is localised on a single Zr (one with 8 O neighbours). Its energy is taken from the orbital that it fills, in the distorted cell with that orbital empty, since r²SCAN would spread it out, and moves with the conduction-band bottom from r²SCAN to HSE06. The level (+1/0) isn't given: a further electron may well be held like the one before it, but this method can't show how deeply. It isn't known whether the defect can turn negative.", "At a charge of +2, it has 6 O at 1.99 to 2.13 Å. At a charge of +1 the defect has the localised electron. 70% of its orbital is on one Zr. The Zr's 8 bonds to O, of 2.00 to 2.88 Å, lengthen by between 0.01 and 0.10 Å.", "From its element at 0 K, whatever else that would form, it costs 0.61 eV less.", "At a charge of +1 the defect can capture a hole from the valence-band top, which frees 5.02 eV. The atoms then move, by 2.2 amu^½ Å in mass-weighted distance, and give 0.91 eV to phonons, so the emission peaks at 4.11 eV. Of that relaxation, 0.32 eV is the correction for the cell's size, mostly for the ions' polarisation beyond it. The motion and its forces are only those within the cell. By the forces that set off that motion, the phonons' mean energy is 68 meV, and so the Huang–Rhys factor is 13. That makes the band 0.59 eV wide at half its height in the cold, and 0.63 eV at 300 K. The two states' parabolas cross 4.6 eV up, which is the classical barrier to capture without light. Any error in HSE06's gap passes into these energies. Stiff modes rule the phonons' mean energy, so the Huang–Rhys factor is a lower bound. The hole is taken from its band's edge, though by this method it first traps itself in this crystal, by 0.48 eV, which would lower the zero-phonon line by as much. In our tests in GaN, this method's emission peaks were 0.15 to 0.9 eV too low.", "These numbers aren't settled, and are only for information. With the Fermi level at the valence-band top, the formation energy came out at 5.12 eV or less at a charge of 0. A bound isn't a run's energy, but that of the next charge with a weakly bound carrier added.", "O₂ is taken as no richer than at 1000 K and 1 bar, and all else is at 0 K. With the Fermi level less than 2.80 eV above the valence-band top its energy is below zero, so it would form until it had pushed the Fermi level back.", "The functionals r²SCAN, HSE06 and DD-RSH-CAM agree that this defect can turn positive (a donor level), and that it is stable at a charge of +2, +1 and 0. A level counts here however deep it is, and needn't dope the crystal. Further charges may be stable in each. The one level that can be compared is (+2/+1): r²SCAN, HSE06 and DD-RSH-CAM put it 88%, 91% and 87% of the way up their gaps, and differ by 4% of the gap. Levels that aren't settled in r²SCAN, HSE06 or DD-RSH-CAM are left out of this comparison, and the functionals may differ more on those. These results aren't independent: each hybrid starts from r²SCAN's structures and spins and tries no other charge, and r²SCAN takes HSE06's band edges.", "Across a series of dopants between the atoms in this crystal, r²SCAN, HSE06 and DD-RSH-CAM mostly agree on the trend of the levels that all three give as values. Among 11 dopants, 33 pairs of those levels have the same charges and lie at least 5% of the gap apart in some functional, and all three put 28 of these pairs in the same order. That leaves out any level that one of them doesn't settle, on which they may agree less. On whether a dopant can turn positive, negative, both or neither anywhere in the gap, they agree for 10 of the 11 whose stable charges all three give.", "The remaining notes are on the crystal's structure and ground state.", "The crystal lies 27 meV per atom above another structure of this formula, a measured one (COD 2300296) in space group P2_1/c."]}, "run_times": {"this_property": ["Our DFT code, r²SCAN single point (6 atoms, 150 k-points): 6 s on 4 vCPUs (Intel Xeon).", "Our DFT code, HSE06 single point with band energies (6 atoms, 72 k-points, bands at 4 k-points): 11 s on 16 vCPUs (AMD EPYC).", "Our DFT code, r²SCAN single point with band energies (6 atoms, 256 k-points, bands at 4 k-points): 9 s on 4 vCPUs (Intel Xeon).", "Our DFT code, r²SCAN DFPT Γ-point phonons, permittivity and Born charges with their ground state (6 atoms, 150 k-points, further k-points of its own for the field's response): 19 s on 4 vCPUs (AMD EPYC).", "pydefect, finite-size charge corrections, 16 runs: 2 to 4 s each on 4 vCPUs (AMD EPYC), summing to 44 s.", "Its runs, timed or not, include those on the perfect crystal, and any on an element, but not those behind its hull of competing phases."]}}